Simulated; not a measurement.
{"formula": "C14H14Cu2I2N4", "space_group": "C2/c", "property": "relaxed structure and formation energy", "method": {"name": "r²SCAN+rVV10", "program": "dft", "known_error": "On molecular and organic crystals with hydrogen in our tests, none with a Hubbard U, it put 14 formation energies 0.1 eV per atom below their measured enthalpies, and made volumes 5% too small, on average. Its competing phases and elements may have used any of our builds. Put on one zero, their energies agreed within 0.13 meV per atom in nine of ten, but about one magnetic run in fifty ended in another state."}, "notes": ["The values with spin–orbit coupling rest on a further run, with no atom moved. All the others leave it out.", "The hull is built from a list of measured and predicted phases of these elements, in the same method. Most of those were relaxed by a learned potential and then loosely by DFT, which in a few left the potential's cell as it was.", "In our tests the cohesive energies of 22 transition metals missed by 0.4 eV per atom on average, and a compound carries its elements' errors in proportion.", "The formation energy leaves out zero-point energy, which matters with so much hydrogen.", "An organic compound can lie far above the hull and still keep, since its bonds change only over high barriers.", "The groups are judged by their atoms' distances, and leave out bonds to metals.", "A label such as C1 counts that element's sites, in the structure's order.", "The formation energy is relative to fcc Cu, graphite, N₂ molecules, H₂ molecules and solid I₂.", "Our list of phases has no other structure of this formula, so none was compared.", "r²SCAN binds monovalent Cu in halides too weakly against divalent Cu and the metal, by 0.3 to 0.5 eV for each Cu atom in our tests against measurement. So it makes the real CuCl, CuBr and CuI unstable, and halides with less Cu too stable.", "r²SCAN+rVV10 puts Cu's and Ag's filled d levels too high, so such a compound's gap is typically 0.6 to 1.1 eV too narrow, and can close."], "values": {"formation_energy_eV_per_atom": -0.022, "energy_above_hull_meV_per_atom": 226, "cohesive_energy_eV_per_atom": 4.77, "band_gap_eV": 1.17, "gap_is_direct": true, "least_direct_gap_eV": 1.17, "density_g_per_cm3": 2.47, "volume_Å3_per_atom": 11.57, "magnetic_order": "none", "formation_energy_with_spin_orbit_eV_per_atom": -0.02, "band_gap_with_spin_orbit_eV": 1.16, "least_direct_gap_with_spin_orbit_eV": 1.16, "covalent_groups_of_non_metals_per_formula_unit": {"C14H14N4": 1}, "dimensions_of_bonding": 1, "is_polar": false, "nearest_neighbours_Å": {"C–H": 1.08, "C–N": 1.3, "Cu–N": 2.03, "Cu–I": 2.57}, "neighbours": {"Cu": "2 N at 2.03 Å (79° apart), 1 Cu at 2.54 Å and 2 I at 2.57 and 2.59 Å [CuN₂I₂, with angles of 79 to 121°]", "C1 and C3": "1 N at 1.30 to 1.35 Å and 2 C at 1.40 to 1.49 Å", "C2": "3 H (2 at 1.09 and 1 at 1.10 Å) and 1 C at 1.49 Å", "C4": "1 H at 1.08 Å, 1 N at 1.33 Å and 1 C at 1.39 Å (N–C–C 123°)", "C5, C6 and C7": "1 H at 1.08 to 1.09 Å and 2 C at 1.39 to 1.40 Å (C–C–C 118 to 119°)", "N1": "1 C at 1.30 Å, 1 N at 1.35 Å (C–N–N 119°) and 1 Cu at 2.03 Å", "N2": "2 C at 1.33 and 1.35 Å (119° apart) and 1 Cu at 2.03 Å", "H1, H2, H3, H4, H5, H6 and H7": "1 C at 1.08 to 1.10 Å", "I": "2 Cu at 2.57 and 2.59 Å (59° apart)"}, "shortest_distances_of_other_pairs_Å": {"Cu–C": 2.86}, "lowest_mixture_of_other_formulas": [{"formula": "C", "share_of_atoms": 0.389}, {"formula": "NH4I", "space_group": "P4/nmm", "share_of_atoms": 0.333, "formation_energy_eV_per_atom": -0.499, "structure_is_from": "the Materials Project"}, {"formula": "NH3", "space_group": "P2_13", "share_of_atoms": 0.222, "formation_energy_eV_per_atom": -0.365, "structure_is_from": "the Materials Project"}, {"formula": "Cu", "share_of_atoms": 0.056}], "energy_above_that_mixture_meV_per_atom": 226}, "structure": {"cell": {"a": 18.891, "b": 8.818, "c": 10.481, "beta": 107.39}, "sites": [["Cu", "8f", 0.032, 0.1115, 0.4635], ["C", "8f", 0.0812, 0.3516, 0.3273], ["C", "8f", 0.0861, 0.4694, 0.2288], ["C", "8f", 0.1375, 0.3417, 0.4578], ["C", "8f", 0.1731, 0.2223, 0.6637], ["C", "8f", 0.2022, 0.4289, 0.4923], ["C", "8f", 0.2395, 0.3013, 0.7039], ["C", "8f", 0.2457, 0.0941, 0.3843], ["N", "8f", 0.0276, 0.2532, 0.3086], ["N", "8f", 0.1235, 0.2403, 0.5438], ["H", "8f", 0.0451, 0.4511, 0.1321], ["H", "8f", 0.0774, 0.4178, 0.7654], ["H", "8f", 0.141, 0.4688, 0.2146], ["H", "8f", 0.1577, 0.1419, 0.729], ["H", "8f", 0.1934, 0.0338, 0.3594], ["H", "8f", 0.2125, 0.5099, 0.4223], ["H", "8f", 0.221, 0.2186, 0.1985], ["I", "8f", 0.0836, 0.1607, 0.961]], "relaxed_in": "r²SCAN+rVV10", "before_relaxation": {"source": "a measured one from the Crystallography Open Database", "space_group": "C2/c", "cell": {"a": 18.935, "b": 8.953, "c": 11.004, "beta": 109.59}, "sites": [["Cu", "8f", 0.03, 0.1137, 0.4626], ["C", "8f", 0.0821, 0.3526, 0.332], ["C", "8f", 0.0895, 0.465, 0.2362], ["C", "8f", 0.1392, 0.3441, 0.4626], ["C", "8f", 0.1738, 0.2304, 0.6614], ["C", "8f", 0.2043, 0.4283, 0.4992], ["C", "8f", 0.2411, 0.3087, 0.7037], ["C", "8f", 0.2439, 0.0913, 0.3794], ["N", "8f", 0.0275, 0.2595, 0.3107], ["N", "8f", 0.1246, 0.2465, 0.5438], ["H", "8f", 0.0533, 0.4438, 0.1531], ["H", "8f", 0.0808, 0.4367, 0.7631], ["H", "8f", 0.139, 0.4599, 0.231], ["H", "8f", 0.163, 0.1641, 0.7179], ["H", "8f", 0.1992, 0.0376, 0.3539], ["H", "8f", 0.2129, 0.4973, 0.4426], ["H", "8f", 0.2248, 0.2062, 0.2139], ["I", "8f", 0.082, 0.1564, 0.9581]]}}, "measured": ["Measured at an unlisted temperature: a = 18.935 Å, b = 8.953 Å, c = 11.004 Å and β = 109.59° (Inorganica Chimica Acta 404, 131, 2013; COD 1517750). The relaxed volume is 5.2% smaller. In the measured cell, the relaxed fractional coordinates put every atom but H within 0.10 Å of its measured place, and every H within 0.27 Å. A measured place of H is often rough, above all where it was found with X-rays, which hardly see H and put it too near the atom that it is bonded to."], "notes_on_the_results": {"notes": ["DFT reaches this structure both by itself and after a learned potential has taken the relaxation's first steps. No distortion of lower symmetry was looked for, except any that an order of spins or orbitals brings, so the crystal may be unstable against one.", "Its volume ends 5% smaller than in the measured structure from which it began. The calculation leaves out thermal and zero-point expansion.", "Through its 2 N and 2 I, Cu shares an edge with 1 Cu. That count leaves out C.", "The strongest bonds, judged by their lengths, form chains, and the shortest contact between those is H–H at 2.04 Å. Between atoms other than H it is C–C at 3.24 Å.", "No moments survive from a start with parallel spins.", "The band gap is direct, at the zone-boundary point k = (1, 0, 0). The valence bands are as high at a point near k = (0.58, 0.06, 0.28), to within 0.01 eV. Here k is in the reciprocal axes of the conventional cell."]}, "run_times": {"relaxation_and_ground_state": ["The learned potential PET-MAD, first guess at the structure, which DFT may not use (72 atoms): 34 s on 4 vCPUs (Intel Xeon).", "r²SCAN+rVV10 single point, 3 runs (72 atoms): from 7 s (12 k-points) to 32 s (15 k-points, spin-polarised) on 16 vCPUs, summing to 61 s.", "r²SCAN+rVV10 relaxation, 4 runs (72 atoms): from 13 s (50 k-points, 2 steps) to 34 s (12 k-points, 8 steps) on 16 vCPUs, summing to 1.8 min.", "r²SCAN+rVV10 single point with band energies, 2 runs (72 atoms, 15 k-points): 18 s (bands at 52 k-points) and 29 s (bands at 16 k-points) on 16 vCPUs.", "r²SCAN+rVV10+SOC single point with band energies (72 atoms, 12 k-points, bands at 11 k-points): 23 s on 16 vCPUs (AMD EPYC).", "Together these used 65 vCPU-minutes."]}}